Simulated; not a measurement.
{"formula": "PrAuSn", "space_group": "P6_3/mmc", "property": "electric field gradients and quadrupole couplings", "method": {"name": "r²SCAN", "program": "our DFT code", "known_error": "These runs use's own PAW data, which differ from the ground state's."}, "notes": ["The gradients are for atoms at rest. Vzz is the tensor's principal value of largest size. A coupling is the size of eQVzz/h, for the isotope's tabulated quadrupole moment Q (Stone, IAEA, INDC(NDS)-0833, 2021).", "Spin–orbit coupling is left out, which can move the gradients at and beside Au and Sn. In our tests it moved some heavy elements' by next to nothing, and Bi's in Bi₂Se₃ by over half.", "In our tests on five metals of lanthanides with 4f in the core, each relaxed in both codes, our DFT code's and VASP's gradients at atoms other than the lanthanide and Pt differed by up to a quarter, and small ones and their asymmetries by more.", "Any hyperfine field from the 4f moments of Pr is left out.", "The remaining notes are on the crystal's structure and ground state.", "A real form can lie above another if it is made at high pressure or temperature. DFT can also misrank two forms, as r²SCAN puts rutile above anatase, and hcp Co above bcc.", "Pr is calculated as trivalent, with its 4f electrons held in the core, so their moment and levels are left out. Its PAW file is pslibrary's, regenerated with an added f projector that was set by agreement with VASP.", "The ground state's values with spin–orbit coupling are our DFT code's without it, plus the changes that VASP finds in r²SCAN, since our DFT code can't add it with our PAW files that hold 4f electrons in the core."], "caution": "Some of these results are doubtful; see the notes after them.", "values": {"sites": {"Pr": {"Vzz_1e21_V_per_m2": null}, "Au": {"Vzz_1e21_V_per_m2": 32.2, "asymmetry": 0.0, "Vzz_axis": "along c", "isotope": "197Au", "quadrupole_coupling_size_MHz": 426, "highest_NQR_line_MHz": 213}, "Sn": {"Vzz_1e21_V_per_m2": -5.75, "asymmetry": 0.0}}}, "structure": {"cell": {"a": 4.695, "c": 8.18}, "sites": [["Pr", "2a", 0, 0, 0], ["Au", "2c", "1/3", "2/3", 0.25], ["Sn", "2d", "1/3", "2/3", 0.75]], "relaxed_in": "r²SCAN", "starting_structure": "a calculated one from the Materials Project"}, "ground_state": {"method": "r²SCAN", "program": "our DFT code", "energy_above_hull_meV_per_atom": 53, "magnetic_order_without_4f_moments": "none"}, "notes_on_the_results": {"notes": ["In 10²¹ V/m², Vzz comes out as −0.14 (asymmetry 0.00) at Pr. That isn't given as a value, since the 4f electrons are frozen as a round shell, which leaves out their own gradient.", "By Löwdin's projections in our DFT code, Au's d orbitals hold 9.64 electrons, and dxy + dx²−y² − (dxz + dyz)/2 − dz² is −0.08, with z along the axis of Vzz. These counts move charge from anions to cations, so they compare only between sites with like neighbours, and to about 0.03 electron. A positive imbalance makes Vzz more positive, but uneven p orbitals, which aren't counted, often outweigh it.", "The gradient at Au is less sure than the known error says. Those of linear gold(I) were 11 to 38% too small, and those of square-planar gold(III) up to 1.9 mm/s off, most of all where the measured one is near zero.", "At Sn, a coarser mesh of k-points may change the gradient by up to a quarter, or by 0.04 × 10²¹ V/m² where it is small.", "The remaining notes are on the crystal's structure and ground state.", "The crystal lies 53 meV per atom above another structure of this formula, one built by analogy with a form of SmAuSn, in space group F-43m."]}, "run_times": {"this_property": ["Our DFT code, r²SCAN single point with electric field gradients (6 atoms, 3,000 k-points): 68 s on 4 vCPUs (Intel Xeon).", "Our DFT code, r²SCAN single point with electric field gradients on a coarser k-mesh as a check (6 atoms, 1,568 k-points): 42 s on 4 vCPUs (Intel Xeon).", "Our DFT code, r²SCAN single point (6 atoms, 726 k-points): 15 s on 4 vCPUs (AMD EPYC).", "Together these used 8.3 vCPU-minutes."]}}